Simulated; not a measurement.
{"formula": "ZnS", "space_group": "R3m", "property": "effective masses", "method": {"name": "r²SCAN without spin–orbit coupling or phonons, as the bare bands' conductivity masses, averaged over each edge's carriers at 300 K", "program": "The DFT code and BoltzTraP2 26.3.1", "known_error": "In our tests against HSE06 with spin–orbit coupling, r²SCAN's mean masses were 8% off for the electrons of 12 semiconductors and 13% off for the holes of nine, which were mostly too light."}, "notes": ["A carrier's mass is the harmonic mean over directions.", "The distance to the next band is the least at one k-point, among the states within 0.1 eV of the edge.", "Spin–orbit coupling splits a degenerate valence top, and can make the holes' density-of-states mass lighter.", "The remaining notes are on the crystal's structure and ground state.", "The gap in r²SCAN is typically 20 to 30% too narrow, by our tests."], "values": {"electron_mass_mₑ": 0.21, "electron_masses_by_direction_mₑ": {"in the ab plane": 0.21, "along c": 0.23}, "electron_density_of_states_mass_mₑ": 0.2, "effective_density_of_conduction_states_at_300_K_per_cm3": 2.2e+18, "conduction_bottom_at": "Γ", "distance_to_the_next_conduction_band_eV": 0.01, "hole_mass_mₑ": 1.4, "hole_masses_by_direction_mₑ": {"in the ab plane": 1.1, "along c": 2.5}, "hole_density_of_states_mass_mₑ": 1.9, "effective_density_of_valence_states_at_300_K_per_cm3": 6.6e+19, "valence_top_at": "Γ", "distance_to_the_next_valence_band_eV": 0.0}, "measured": ["Measured on ZnS (phase not stated): electron mass 0.28 m_e (at Γ).", "Measured on ZnS (wurtzite, P63mc): electron mass 0.27 m_e (in the basal plane).", "Measured on ZnS (wurtzite, P63mc): electron mass 0.28 m_e (along c).", "Measured on ZnS (hexagonal (C6v)): electron mass 0.28 m_e (single crystal).", "Measured on ZnS (phase not stated): electron mass 0.28 m_e (300 K).", "Measured on ZnS (wurtzite, P63mc): electron mass 0.28 m_e (in the basal plane).", "Measured on ZnS (phase not stated): hole mass 0.58 m_e (300 K, zincblende and wurtzite not distinguished).", "Measured on ZnS (wurtzite, P63mc): hole mass 0.49 m_e (in the basal plane, top valence band (Γ9)).", "Measured on ZnS (wurtzite, P63mc): hole mass 1.4 m_e (along c).", "Measured on ZnS (phase not stated): hole mass 0.59 m_e.", "Measured on ZnS (phase not stated): hole mass 0.49 m_e (in the basal plane).", "Measured on ZnS (phase not stated): hole mass 1.4 m_e (along c).", "Measured on ZnS (wurtzite, P63mc): hole mass 0.48 m_e (in the basal plane, A valence band).", "Measured on ZnS (wurtzite, P63mc): hole mass 1.4 m_e (along c, top valence band (Γ9), approximate)."], "structure": {"cell": {"a": 3.81, "c": 168.144}, "sites": [["Zn", "3a", 0, 0, 0], ["Zn", "3a", 0, 0, 0.0371], ["Zn", "3a", 0, 0, 0.0741], ["Zn", "3a", 0, 0, 0.1297], ["Zn", "3a", 0, 0, 0.1667], ["Zn", "3a", 0, 0, 0.2222], ["Zn", "3a", 0, 0, 0.2593], ["Zn", "3a", 0, 0, 0.3148], ["Zn", "3a", 0, 0, 0.3889], ["Zn", "3a", 0, 0, 0.4445], ["Zn", "3a", 0, 0, 0.5186], ["Zn", "3a", 0, 0, 0.5741], ["Zn", "3a", 0, 0, 0.6297], ["Zn", "3a", 0, 0, 0.6852], ["Zn", "3a", 0, 0, 0.7593], ["Zn", "3a", 0, 0, 0.8149], ["Zn", "3a", 0, 0, 0.8704], ["Zn", "3a", 0, 0, 0.9445], ["S", "3a", 0, 0, 0.0232], ["S", "3a", 0, 0, 0.0603], ["S", "3a", 0, 0, 0.1158], ["S", "3a", 0, 0, 0.1528], ["S", "3a", 0, 0, 0.2084], ["S", "3a", 0, 0, 0.2454], ["S", "3a", 0, 0, 0.301], ["S", "3a", 0, 0, 0.375], ["S", "3a", 0, 0, 0.4306], ["S", "3a", 0, 0, 0.5047], ["S", "3a", 0, 0, 0.5602], ["S", "3a", 0, 0, 0.6158], ["S", "3a", 0, 0, 0.6713], ["S", "3a", 0, 0, 0.7454], ["S", "3a", 0, 0, 0.801], ["S", "3a", 0, 0, 0.8565], ["S", "3a", 0, 0, 0.9306], ["S", "3a", 0, 0, 0.9861]], "relaxed_in": "r²SCAN", "starting_structure": "a calculated one from the Materials Project"}, "ground_state": {"method": "r²SCAN", "program": "dft", "energy_above_hull_meV_per_atom": 0, "magnetic_order": "none"}, "notes_on_the_results": {"notes": ["Two bands meet at the valence top, to within 5 meV."]}, "run_times": {"this_property": ["r²SCAN single point with band energies, 8 runs (36 atoms, 49 k-points): from 27 s (bands at 42 k-points) to 4.8 min (bands at 160 k-points) on 16 vCPUs, summing to 13 min.", "BoltzTraP2, band interpolation and Boltzmann transport (36 atoms, 26 bands, 122 irreducible k-points): 25 s on 4 vCPUs (AMD EPYC).", "Together these used 3.4 vCPU-hours."]}}